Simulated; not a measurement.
{"material": "amorphous SiO₂/largely crystalline HfO₂ with an oxide layer of Pm, at 3.6×10¹⁴ cations/cm²", "family": "thinner and thicker dipole layers between amorphous silica and largely crystalline hafnia", "design": {"dopant": "Pm", "codopant": null, "share": 50, "cations": 4}, "added_cations_1e14_per_cm2": {"Pm": 3.63}, "method": "Learned potentials made this structure. NEP89 quenched the two films, and PET-MAD relaxed them, and then, with every mass set to 25 u, melted the middle of the stack at 5000 K, held it at 3200 K for 4.5 ps, cooled it to 1400 K in 9 ps and then to 100 K, and relaxed it. r²SCAN in our DFT code at 500 eV (PAW, Γ point, dipole correction) then relaxed it for up to 12 steps, towards 0.12 eV/Å. Atoms tagged 0 stayed where the potentials put them, and those tagged 2 moved as one body. The undoped stacks' and crystalline oxides' values were calculated beforehand in our DFT code, with the same PAW files. A threshold shift is the vacuum step of a blank, which is the same stack with a layer of HfO₂, less this stack's. The learned potential is poor for open 4f shells, so it melted La in place of Pm, and only the DFT relaxation tells the two apart. There Pm is trivalent, with its 4f electrons held in the core, so their levels are left out of the gap. The blank's layer has as many cations as this one. What HSE06 adds to the blank is taken from a blank with eight. No cell was tested for whether bonds still join the silica to the hafnia.", "check_against_measurements": "At this dose the method failed its check. With La, Al and Y, mean shifts from the blank were 0.165 V off, where predicting no shift gives 0.166, though the three came out in the measured order. From the stack with no layer, which wasn't the check's zero, they were 0.05 V off. The measured values were interpolated or scaled from other doses, and the other elements and quantities are unchecked at this one. No measured shift was compared for Pm.", "limits": "There is no silicon channel, gate metal or fixed charge, and the layer was put at the interface by hand. The potentials have no explicit long-range electrostatics. PET-MAD's energies favour large dipoles more than r²SCAN's do, so it probably exaggerates differences between layers. The slab's free faces can set its gap. The melt's height is fixed by an assumed volume for each oxide, which the added thickness mostly repeats.", "note": "This is one small glass. Its step scatters from glass to glass by 0.6 to 1.2 V, depending on the layer, so only the mean of many is a prediction. A state's shares are as our DFT code divides it among the atoms, and another division would give other shares.", "caution": "Some of these results are doubtful; see the notes after them.", "zero_of_the_shifts": "The blank only adds HfO₂ to HfO₂, which should shift nothing, yet its vacuum step lies 0.21 ± 0.05 V from that of the stack with no layer, for an unknown cause. So the zero of these shifts is unsure by about that much, and those from the blank were mostly more negative than the measured ones.", "threshold_shift_of_all_cells_V": {"mean": -0.421, "standard_error": 0.082, "cells": 128, "mean_from_the_stack_with_no_layer": -0.207}, "r2SCAN": {"vacuum_step_hafnia_less_silica_eV": -1.814, "slab_gap_eV": 3.663, "highest_filled_state_shares": {"O": 0.94, "Si": 0.0, "Hf": 0.05, "Pm": 0.01}, "lowest_empty_state_shares": {"O": 0.39, "Si": 0.0, "Hf": 0.18, "Pm": 0.42}, "threshold_shift_V": 0.142, "largest_force_left_eV_per_angstrom": 0.082, "dopants": {"Pm": {"effective_coordination_number": 5.65, "oxygen_bond_angstrom": 2.415, "share_of_its_oxygens_on_Si": 0.53, "share_of_its_oxygens_on_Hf": 0.65}}, "Si_O_Si_bridges": 42, "oxygens_on_one_Si": 12, "O_O_bonds": 0}, "structure_from_the_learned_potentials": {"cell_angstrom": [10.5, 10.5, 28.0], "elements": "O Si O O O O O O O O O O O Si Si Si O O Si Si O O O O Si Si O Si Si O Si O Si O O O O Si O Si Si O O O Si O O O O O Si O O O O O O O Si O Si O Si O O Si Si Si Si O O O Hf O O Hf Hf O O O O O O O O O O O O Hf O O O Hf O Hf O O O O O O Hf O Hf O O Hf Hf Hf O O Hf O O O Hf Hf O O O O Hf O Hf Hf O Hf O Hf O Hf O O Hf Hf O O O Hf O O O Hf Pm O O O Pm Pm Pm O O O", "tags": "0110011100010000110011011111000110010011100000101001011000011110001100111112112222211121222111121121222111221121222211221121212211222112221112121111111111", "positions_angstrom": [[9.02, 7.674, 6.094], [9.898, 9.091, 11.676], [4.191, 8.273, 10.134], [6.569, 7.898, 8.704], [5.704, 0.952, 7.746], [2.206, 7.22, 13.814], [0.507, 6.028, 18.604], [2.209, 1.362, 10.278], [7.184, 9.766, 6.156], [5.627, 4.313, 5.528], [6.888, 3.154, 7.413], [9.065, 3.928, 16.767], [9.786, 10.264, 6.054], [10.114, 6.482, 6.432], [3.222, 9.884, 6.374], [6.782, 3.162, 5.785], [6.678, 8.433, 11.141], [7.092, 3.515, 19.187], [4.653, 4.762, 6.794], [9.652, 3.538, 6.069], [5.656, 6.137, 10.434], [2.369, 6.861, 10.956], [3.261, 10.345, 7.926], [5.907, 2.464, 9.792], [6.22, 1.829, 13.656], [2.644, 7.909, 9.725], [1.898, 9.359, 9.717], [1.591, 6.845, 12.353], [9.175, 4.836, 8.691], [6.327, 1.685, 5.294], [5.993, 0.391, 6.222], [8.307, 2.317, 10.876], [5.273, 7.59, 11.151], [0.166, 2.249, 5.927], [3.303, 5.57, 6.37], [10.245, 3.853, 14.44], [5.41, 5.811, 7.76], [2.508, 6.942, 6.786], [5.445, 4.309, 17.131], [1.266, 1.26, 11.631], [7.678, 8.977, 9.544], [2.224, 7.022, 8.379], [3.272, 8.268, 6.294], [9.987, 6.098, 8.024], [8.67, 9.215, 6.585], [1.891, 0.118, 5.753], [9.015, 8.526, 10.476], [4.352, 3.371, 7.631], [0.115, 0.058, 11.495], [10.084, 5.055, 5.622], [0.534, 0.724, 6.457], [9.898, 4.33, 10.015], [1.067, 7.062, 6.075], [8.979, 4.442, 12.376], [6.447, 3.37, 14.151], [8.748, 9.251, 8.206], [8.274, 3.358, 5.213], [9.363, 3.619, 7.652], [5.638, 2.512, 8.219], [1.856, 1.134, 13.109], [6.915, 1.49, 10.643], [0.297, 1.892, 15.851], [9.454, 3.383, 11.214], [4.597, 10.316, 5.654], [0.81, 0.624, 8.086], [6.348, 6.304, 8.96], [0.018, 3.477, 16.009], [10.141, 5.05, 13.365], [2.168, 0.381, 8.976], [7.698, 5.417, 8.955], [5.053, 7.367, 12.765], [0.247, 2.558, 11.735], [0.521, 7.773, 15.177], [0.737, 9.691, 14.922], [1.218, 4.366, 16.584], [1.961, 0.754, 22.354], [1.755, 0.659, 18.866], [9.487, 7.512, 16.445], [3.71, 7.152, 22.786], [3.71, 9.96, 22.727], [7.209, 9.961, 22.734], [7.212, 1.903, 22.785], [3.711, 4.71, 22.732], [7.209, 8.654, 19.033], [7.561, 1.033, 14.25], [3.231, 5.966, 18.483], [8.951, 4.757, 20.778], [10.306, 0.866, 18.687], [8.96, 7.478, 20.971], [8.96, 0.756, 22.357], [5.459, 10.005, 20.773], [3.618, 8.563, 19.189], [2.052, 7.463, 16.423], [5.262, 9.603, 18.636], [8.065, 9.773, 16.808], [1.961, 6.004, 22.359], [9.73, 6.46, 14.018], [6.478, 2.019, 16.622], [8.95, 10.005, 20.773], [6.569, 8.549, 15.081], [7.209, 4.712, 22.74], [5.46, 4.756, 20.777], [5.462, 0.755, 22.358], [5.418, 7.249, 17.439], [5.218, 5.546, 18.656], [0.196, 3.536, 19.185], [3.711, 1.9, 22.784], [0.212, 3.341, 21.259], [8.689, 10.275, 18.699], [2.004, 4.232, 18.457], [1.958, 4.752, 20.776], [6.901, 0.702, 18.827], [3.713, 8.59, 21.256], [1.962, 2.226, 20.967], [5.461, 7.477, 20.973], [1.958, 10.001, 20.771], [1.824, 7.717, 18.402], [9.314, 4.991, 18.694], [0.209, 9.96, 22.724], [0.212, 7.152, 22.784], [2.051, 9.9, 17.44], [0.25, 8.717, 19.168], [0.211, 8.589, 21.254], [4.239, 0.829, 18.803], [7.211, 3.346, 21.261], [7.545, 7.546, 16.891], [7.212, 7.154, 22.787], [3.712, 3.341, 21.258], [3.984, 3.616, 19.149], [6.505, 0.086, 15.758], [0.213, 1.901, 22.783], [8.96, 6.007, 22.362], [5.463, 2.228, 20.972], [7.597, 5.982, 18.239], [7.03, 4.042, 15.94], [5.462, 6.006, 22.362], [8.961, 2.229, 20.97], [0.21, 4.711, 22.73], [4.845, 9.809, 16.616], [5.644, 2.322, 18.468], [6.174, 1.498, 12.084], [1.961, 7.475, 20.969], [5.044, 1.026, 14.454], [7.21, 8.595, 21.259], [4.335, 7.592, 15.29], [7.078, 5.993, 15.453], [2.238, 2.228, 17.756], [0.463, 7.981, 12.118], [7.496, 7.423, 13.243], [2.514, 0.816, 15.654], [9.884, 0.799, 13.965], [7.247, 0.076, 9.948], [8.968, 9.279, 13.014], [0.984, 5.33, 12.506]]}, "structure_after_r2SCAN": {"cell_angstrom": [10.5, 10.5, 28.0], "elements": "O Si O O O O O O O O O O O Si Si Si O O Si Si O O O O Si Si O Si Si O Si O Si O O O O Si O Si Si O O O Si O O O O O Si O O O O O O O Si O Si O Si O O Si Si Si Si O O O Hf O O Hf Hf O O O O O O O O O O O O Hf O O O Hf O Hf O O O O O O Hf O Hf O O Hf Hf Hf O O Hf O O O Hf Hf O O O O Hf O Hf Hf O Hf O Hf O Hf O O Hf Hf O O O Hf O O O Hf Pm O O O Pm Pm Pm O O O", "tags": "0110011100010000110011011111000110010011100000101001011000011110001100111112112222211121222111121121222111221121222211221121212211222112221112121111111111", "positions_angstrom": [[9.02, 7.674, 6.094], [9.821, 9.015, 11.656], [4.164, 8.259, 10.162], [6.569, 7.898, 8.704], [5.704, 0.952, 7.746], [2.152, 7.16, 13.743], [0.35, 5.865, 18.435], [2.144, 1.34, 10.3], [7.184, 9.766, 6.156], [5.627, 4.313, 5.528], [6.888, 3.154, 7.413], [8.922, 3.798, 16.616], [9.786, 10.264, 6.054], [10.114, 6.482, 6.432], [3.222, 9.884, 6.374], [6.782, 3.162, 5.785], [6.637, 8.371, 11.188], [6.934, 3.364, 19.008], [4.653, 4.762, 6.794], [9.652, 3.538, 6.069], [5.626, 6.112, 10.411], [2.321, 6.819, 10.91], [3.261, 10.345, 7.926], [5.857, 2.452, 9.789], [6.106, 1.741, 13.553], [2.629, 7.901, 9.723], [1.893, 9.357, 9.715], [1.529, 6.786, 12.292], [9.175, 4.836, 8.691], [6.327, 1.685, 5.294], [5.993, 0.391, 6.222], [8.239, 2.239, 10.817], [5.234, 7.538, 11.163], [0.166, 2.249, 5.927], [3.303, 5.57, 6.37], [10.074, 3.822, 14.301], [5.41, 5.811, 7.76], [2.508, 6.942, 6.786], [5.271, 4.194, 16.95], [1.17, 1.206, 11.628], [7.667, 8.953, 9.507], [2.224, 7.022, 8.379], [3.272, 8.268, 6.294], [9.987, 6.098, 8.024], [8.67, 9.215, 6.585], [1.891, 0.118, 5.753], [8.961, 8.444, 10.448], [4.352, 3.371, 7.631], [0.01, 0.001, 11.489], [10.084, 5.055, 5.622], [0.534, 0.724, 6.457], [9.891, 4.258, 9.99], [1.067, 7.062, 6.075], [8.836, 4.419, 12.255], [6.307, 3.289, 14.02], [8.748, 9.251, 8.206], [8.274, 3.358, 5.213], [9.363, 3.619, 7.652], [5.638, 2.512, 8.219], [1.73, 1.062, 13.113], [6.847, 1.424, 10.589], [0.125, 1.798, 15.657], [9.366, 3.317, 11.164], [4.597, 10.316, 5.654], [0.81, 0.624, 8.086], [6.348, 6.304, 8.96], [-0.138, 3.38, 15.837], [9.994, 5.023, 13.238], [2.168, 0.381, 8.976], [7.698, 5.417, 8.955], [4.982, 7.275, 12.767], [0.123, 2.479, 11.754], [0.383, 7.722, 15.044], [0.588, 9.641, 14.83], [1.08, 4.239, 16.415], [1.798, 0.593, 22.17], [1.631, 0.52, 18.694], [9.358, 7.4, 16.317], [3.547, 6.991, 22.602], [3.547, 9.798, 22.542], [7.046, 9.8, 22.55], [7.049, 1.742, 22.6], [3.548, 4.549, 22.548], [7.056, 8.497, 18.836], [7.466, 0.96, 14.144], [3.064, 5.821, 18.328], [8.788, 4.596, 20.594], [10.166, 0.716, 18.539], [8.797, 7.317, 20.786], [8.797, 0.595, 22.172], [5.296, 9.844, 20.589], [3.467, 8.41, 19.012], [1.904, 7.354, 16.27], [5.088, 9.462, 18.444], [7.932, 9.666, 16.651], [1.798, 5.843, 22.174], [9.568, 6.436, 13.865], [6.347, 1.919, 16.484], [8.787, 9.844, 20.588], [6.449, 8.453, 14.966], [7.046, 4.551, 22.556], [5.297, 4.595, 20.593], [5.299, 0.594, 22.174], [5.256, 7.105, 17.242], [5.06, 5.425, 18.466], [0.039, 3.381, 19.004], [3.548, 1.739, 22.6], [0.048, 3.18, 21.074], [8.539, 10.163, 18.528], [1.846, 4.09, 18.282], [1.795, 4.591, 20.592], [6.709, 0.545, 18.647], [3.55, 8.429, 21.071], [1.798, 2.065, 20.783], [5.298, 7.316, 20.789], [1.795, 9.84, 20.587], [1.671, 7.553, 18.239], [9.154, 4.84, 18.522], [0.046, 9.799, 22.54], [0.049, 6.991, 22.6], [1.903, 9.783, 17.273], [0.096, 8.552, 18.999], [0.048, 8.428, 21.07], [4.062, 0.679, 18.631], [7.048, 3.185, 21.077], [7.407, 7.433, 16.745], [7.049, 6.993, 22.603], [3.548, 3.18, 21.074], [3.815, 3.46, 18.97], [6.371, -0.004, 15.623], [0.05, 1.74, 22.599], [8.796, 5.846, 22.177], [5.3, 2.067, 20.788], [7.431, 5.816, 18.052], [6.887, 3.955, 15.805], [5.299, 5.844, 22.178], [8.798, 2.068, 20.786], [0.047, 4.55, 22.545], [4.674, 9.678, 16.419], [5.471, 2.185, 18.305], [6.07, 1.364, 11.997], [1.798, 7.314, 20.785], [4.928, 0.933, 14.335], [7.047, 8.434, 21.074], [4.215, 7.541, 15.134], [6.977, 5.891, 15.284], [2.081, 2.077, 17.544], [0.426, 7.95, 12.086], [7.396, 7.393, 13.22], [2.28, 0.723, 15.527], [9.757, 0.686, 13.843], [7.182, 0.011, 9.907], [8.885, 9.18, 12.987], [0.874, 5.292, 12.436]]}, "notes_on_the_results": {"known_limit": "Where our DFT code holds a lanthanide's 4f shell in the core, it uses pslibrary's PAW files with an added f projector. That projector was set by agreement with VASP, so a repeat in VASP isn't wholly independent. "}, "run_times": ["melt and quench of 2 cells with the learned potential PET-MAD, 64 runs (154 atoms): 2,827 to 5,290 s each on 4 vCPUs (AMD EPYC).", "r²SCAN relaxation in our DFT code, 128 runs (154 atoms): 116 to 854 s each on 16 vCPUs (AMD EPYC, Intel Xeon).", "HSE06 single point in our DFT code, 4 runs (154 atoms): 492 to 603 s each on 16 vCPUs (AMD EPYC)."]}